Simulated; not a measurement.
{"formula": "Sr4Pd2Zn", "space_group": "Cm", "property": "Bader charges", "method": {"name": "r²SCAN, with Bader's analysis of the density", "program": "our DFT code", "known_error": "In our tests on over 100 crystals, our DFT code's and VASP's mean charges of an element differed by 0.01 e in the median, and by about 0.3 e at most, in perchlorates, where our DFT code's match a calculation with all the electrons."}, "notes": ["Sites are numbered by element in the order of the structure's list, and are given only where an element's atoms differ by 0.05 e or more.", "A Bader charge is not an oxidation state: in a salt it's usually smaller, and in an alloy it also counts how the atoms share the space.", "Our own script averages the atoms' charges, and gives any maximum of the density on a bond between two like atoms of a non-metal or metalloid to those atoms.", "Electrons between the atoms, as in an electride, count as an atom's unless the density has a maximum there."], "structure": {"cell": {"a": 12.387, "b": 9.231, "c": 8.471, "beta": 109.11}, "sites": [["Sr", "2a", 0, 0, 0], ["Sr", "2a", 0.0071, 0, 0.5087], ["Sr", "2a", 0.4854, 0, 0.9923], ["Sr", "2a", 0.4972, 0, 0.5067], ["Sr", "4b", 0.2169, 0.239, 0.8607], ["Sr", "4b", 0.236, 0.2397, 0.3655], ["Pd", "2a", 0.2751, 0, 0.139], ["Pd", "2a", 0.2886, 0, 0.6436], ["Pd", "4b", 0.424, 0.2616, 0.7127], ["Zn", "2a", 0.7829, 0, 0.1426], ["Zn", "2a", 0.8016, 0, 0.6534]], "relaxed_in": "r²SCAN", "starting_structure": "a calculated one from the Alexandria database"}, "values": {"mean_charges_e": {"Sr": 1.18, "Pd": -1.72, "Zn": -1.29}, "charges_of_unlike_sites_e": {"Sr1": 1.19, "Sr2": 1.14, "Sr3": 1.21, "Sr4": 1.15, "Sr5": 1.25, "Sr6": 1.13, "Pd1": -1.99, "Pd2": -1.52, "Pd3": -1.69, "Zn1": -1.73, "Zn2": -0.84}, "mean_basin_volumes_Å3": {"Sr": 25.8, "Pd": 41.2, "Zn": 43.2}}, "ground_state": {"method": "r²SCAN", "program": "our DFT code", "energy_above_hull_meV_per_atom": 45, "magnetic_order": "none"}, "run_times": {"this_property": ["Our DFT code, r²SCAN single point with Bader charges (14 atoms, 192 k-points): 35 s on 16 vCPUs (AMD EPYC)."]}}